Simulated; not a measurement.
{"formula": "CaEu2V2O8", "space_group": "R-3m", "property": "band gap", "method": {"name": "HSE06, without phonons or spin–orbit coupling", "program": "our DFT code", "known_error": "In our tests on three rock-salt chalcogenides of divalent europium, HSE06's gap was 1 to 1.5 eV narrower than the measured one, and we have no test on its other compounds."}, "notes": ["The least direct gap is taken within one spin.", "With divalent europium this gap depends on the code: VASP's is usually about 0.3 eV narrower than our DFT code's.", "HSE06 with spin–orbit coupling isn't set up here for magnets.", "Coordinates of k are in the reciprocal axes of the conventional cell.", "The remaining notes are on the crystal's structure and ground state.", "r²SCAN can make the volume of a compound of divalent Eu 5% too small.", "r²SCAN puts europium's filled 4f states too high, so the real gap may be much wider than r²SCAN's.", "r²SCAN can choose the wrong magnetic order, or give one to a crystal that really has none."], "values": {"band_gap_eV": 1.61, "gap_type": "indirect", "valence_top_at": "zone-boundary point k = (0, 0, 1.5)", "conduction_bottom_at": "zone-boundary point k = (0.5, 0, 0.5)", "least_direct_gap_eV": 1.66, "least_direct_gap_at": "zone-boundary point k = (0.5, 0, 0.5)", "band_gap_with_spin_orbit_eV": null}, "structure": {"cell": {"a": 5.568, "c": 19.494}, "sites": [["Ca", "3a", 0, 0, 0], ["Eu", "6c", 0, 0, 0.1991], ["V", "6c", 0, 0, 0.4039], ["O", "6c", 0, 0, 0.3175], ["O", "18h", 0.1643, 0.8357, 0.0997]], "relaxed_in": "r²SCAN", "starting_structure": "a calculated one from the Open Quantum Materials Database"}, "ground_state": {"method": "r²SCAN", "program": "our DFT code", "energy_above_hull_meV_per_atom": 26, "band_gap_eV": 0.33, "magnetic_order": "ferromagnetic"}, "notes_on_the_results": {"notes": ["Both edges belong to the majority spin."]}, "run_times": {"this_property": ["Our DFT code, HSE06 single point with band energies (13 atoms, 50 k-points, bands at 4 k-points, spin-polarised): 65 s on 16 vCPUs (Intel Xeon)."]}}